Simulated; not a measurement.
{"formula": "Sc3Pd4", "space_group": "R-3", "property": "electric field gradients and quadrupole couplings", "method": {"name": "r²SCAN", "program": "our DFT code", "known_error": "In our tests on 74 crystals, 83 quadrupole couplings of various elements lay typically 10% from the measured ones, and within 25% four times in five, though small ones can be far off."}, "notes": ["The gradients are for atoms at rest. Vzz is the tensor's principal value of largest size. A coupling is the size of eQVzz/h, for the isotope's tabulated quadrupole moment Q (Stone, IAEA, INDC(NDS)-0833, 2021). A site's number counts its element's sites in the structure's order."], "caution": "Some of these results are doubtful; see the notes after them.", "values": {"sites": {"Sc": {"Vzz_1e21_V_per_m2": -1.44, "asymmetry": 0.41, "Vzz_axis": "towards a neighbouring Pd", "isotope": "45Sc", "quadrupole_coupling_size_MHz": 7.66, "highest_NQR_line_MHz": 1.61}, "Pd1": {"Vzz_1e21_V_per_m2": -12.9, "asymmetry": 0.0, "isotope": "105Pd", "quadrupole_coupling_size_MHz": 206, "highest_NQR_line_MHz": 61.9}, "Pd2": {"Vzz_1e21_V_per_m2": -8.53, "asymmetry": 0.0, "isotope": "105Pd", "quadrupole_coupling_size_MHz": 136, "highest_NQR_line_MHz": 40.8}, "Pd3": {"Vzz_1e21_V_per_m2": 3.35, "asymmetry": 0.81, "isotope": "105Pd", "quadrupole_coupling_size_MHz": 53.5, "highest_NQR_line_MHz": 14.6}}}, "structure": {"cell": {"a": 12.356, "c": 5.535}, "sites": [["Sc", "18f", 0.0405, 0.215, 0.2283], ["Pd", "3a", 0, 0, 0], ["Pd", "3b", 0, 0, 0.5], ["Pd", "18f", 0.0478, 0.2599, 0.7147]], "relaxed_in": "r²SCAN", "starting_structure": "a calculated one, made by putting other elements into a structure from the Materials Project or the Crystallography Open Database and relaxing it with the learned potential PET-OMat"}, "ground_state": {"method": "r²SCAN", "program": "our DFT code", "energy_above_hull_meV_per_atom": 0, "magnetic_order": "none"}, "notes_on_the_results": {"notes": ["The gradient at Pd1, Pd2 and Pd3 is what is left of large parts that cancel. In our repeats of gradients over 0.3 × 10²¹ V/m² that passed our other checks, our DFT code's and VASP's sizes differed by over a quarter at 3 of 36 sites of Pd and 12 of 55 of Pt.", "At Pd1, Pd2 and Pd3, a coarser mesh of k-points may change the gradient by up to a quarter, or by 0.04 × 10²¹ V/m² where it is small.", "Where the asymmetry is near 1, Vzz's sign and axis say little."]}, "run_times": {"this_property": ["Our DFT code, r²SCAN single point with electric field gradients, 2 runs (14 atoms): 15 s (432 k-points) and 24 s (896 k-points) on 16 vCPUs (AMD EPYC)."]}}